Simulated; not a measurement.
{"formula": "PbCdCoO4", "space_group": "Imma", "property": "Bader charges", "method": {"name": "r²SCAN+U (U = 2.3 eV on Co), with Bader's analysis of the density", "program": "our DFT code", "known_error": "In our tests on over 100 crystals, our DFT code's and VASP's mean charges of an element differed by 0.01 e in the median, and by about 0.3 e at most, in perchlorates, where our DFT code's match a calculation with all the electrons."}, "notes": ["A Bader charge is not an oxidation state: in a salt it's usually smaller, and in an alloy it also counts how the atoms share the space.", "Our own script averages the atoms' charges, and gives any maximum of the density on a bond between two like atoms of a non-metal or metalloid to those atoms.", "The values leave out spin–orbit coupling.", "The remaining notes are on the crystal's structure and ground state.", "In our tests on oxides, the gap in r²SCAN with a U missed measured ones by 0.5 eV on average, and was about as often too wide as too narrow.", "r²SCAN+U can choose the wrong magnetic order, or give one to a crystal that really has none."], "caution": "The crystal's structure or ground state is in some doubt; see the notes after the results.", "values": {"mean_charges_e": {"Pb": 2.07, "Cd": 1.27, "Co": 1.41, "O": -1.19}, "mean_basin_volumes_Å3": {"Pb": 13.9, "Cd": 17.6, "Co": 9.5, "O": 13.4}}, "structure": {"cell": {"a": 6.287, "b": 6.616, "c": 9.096}, "sites": [["Pb", "4a", 0, 0, 0], ["Cd", "4e", 0, 0.25, 0.6411], ["Co", "4c", 0.25, 0.25, 0.25], ["O", "8h", 0, 0.0341, 0.2347], ["O", "8i", 0.2322, 0.25, 0.0129]], "relaxed_in": "r²SCAN+U (U = 2.3 eV on Co)", "starting_structure": "a calculated one from the Alexandria database"}, "ground_state": {"method": "r²SCAN+U", "program": "our DFT code", "energy_above_hull_meV_per_atom": 46, "magnetic_order": "antiferromagnetic"}, "notes_on_the_results": {"notes": ["The remaining notes are on the crystal's structure and ground state.", "The ground state's band edges weren't searched for again with spin–orbit coupling, so its gap with that may be too wide."]}, "run_times": {"this_property": ["Our DFT code, r²SCAN+U single point with Bader charges (28 atoms, 256 k-points, spin-polarised): 1.9 min on 16 vCPUs (Intel Xeon)."]}}